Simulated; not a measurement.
{"property": "migration barrier, by several methods", "host": "In2O3", "host_structure": "bixbyite", "defect": "interstitial Zn", "charge": 2, "unpaired_electrons": 0, "definition": "The highest point of the lowest path that was found on which the guest can travel without end in at least one direction, counted from the defect's lowest form (a form is a relaxed local minimum), at a fixed charge and spin. As for diffusion in equilibrium, the path needn't pass through that form, though a guest that starts there has to get out of it first. The guest may take a host atom's site while that atom stays beside it (within 3.3 Å for the lowest form, unless the path has a lower one, and about 4.7 Å on the way, or 0.3 Å more in the larger cell). It leaves out the energy to form the defect, and any trapping at others. That path is r²SCAN's, for travel in all three dimensions. A rough first look in r²SCAN tried the charges +2 and 0, and set aside 0, for which it had no lowest form that held its carriers. This one was taken as the only one left. It needn't be the stable one at a given Fermi level.", "in_every_method": "The structures are r²SCAN's, in fixed supercells on the host's r²SCAN lattice, and the other methods' values are at those. A method shares the doubts of those that it builds on. There is no zero-point, thermal or spin–orbit term, and the two functionals have no added dispersion term. The values are for supercells with no spin polarisation, and a state with opposite moments on two parts of the defect can be lower. A charged cell has a uniform background, and no correction, which would nearly cancel in a barrier.", "check_against_measurements": "The only measured barriers of interstitials in oxides were of H, Li and He in TiO₂, SnO₂ and In₂O₃. The methods agreed far better with each other than with those. The search can miss a lower form or path, which no later method would mend, and a measured barrier can include trapping or be along a harder direction.", "methods": [{"method": "r²SCAN", "program": "dft", "how": "Plane-wave PAW DFT, on the host's r²SCAN lattice, with the supercell fixed and all atoms free. Forms were relaxed from many starts and joined by climbing-image elastic bands, in r²SCAN at 420 eV, in 80 sites with one mean-value k-point. The search then went on from its low forms and hops in 320 sites with one mean-value k-point. In all it took 102 relaxations and 32 bands in r²SCAN. r²SCAN's barrier is from single points on the deciding structures, at 520 eV with 2×2×2 k-points. Those runs were made earlier, and aren't among the times below.", "known_error": "It missed 5 measured barriers in oxides by 0.42 eV on average (at worst 1.16 too low).", "barrier_eV": 0.45}, {"method": "HSE06", "program": "dft", "how": "r²SCAN's value, plus the change from r²SCAN to HSE06 in self-consistent single points, in 80 sites at 520 eV with one mean-value k-point.", "known_error": "It missed 5 measured barriers in oxides by 0.44 eV on average (at worst 1.17 too low).", "barrier_eV": 0.43}, {"method": "RPA+ on r²SCAN's orbitals", "program": "dft", "how": "r²SCAN's value, plus the change from r²SCAN to exact exchange with random-phase correlation and a local short-range correction, evaluated once on r²SCAN's orbitals. That is for the whole cell of 80 sites at 500 eV, without the cores' correlation, at the one k-point (½, ½, 0).", "known_error": "It missed 5 measured barriers in oxides by 0.47 eV on average (at worst 1.16 too low). Another k-point moved its change by up to 0.24 eV in a test with a small gap, and by 0.03 or less in four others.", "barrier_eV": 0.54, "each_run_with_its_scf": ["19.1 minutes on 32 vCPUs, with 22 GiB", "19.6 minutes on 32 vCPUs, with 22 GiB"]}, {"method": "RPA+ on HSE06's orbitals", "program": "dft", "how": "HSE06's value, plus the change from HSE06 to exact exchange with random-phase correlation and a local short-range correction, evaluated once on HSE06's orbitals. That is for the whole cell of 80 sites at 500 eV, without the cores' correlation, at the one k-point (½, ½, 0).", "known_error": "It missed 5 measured barriers in oxides by 0.47 eV on average (at worst 1.16 too low). Other k-points moved its change by up to 0.05 eV in five hops in Si and Ge.", "barrier_eV": 0.52, "each_run_with_its_scf": ["26.0 minutes on 32 vCPUs, with 27 GiB", "25.1 minutes on 32 vCPUs, with 27 GiB"]}, {"method": "CCSD(T) embedded in RPA+", "program": "dft", "how": "The value in RPA+ on HSE06's orbitals, plus the change when coupled cluster with singles, doubles and perturbative triples replaces it for 58 electrons on and around 1 Zn and 6 O, in the same cell and at the same k-point. It keeps about 8 to 11 virtual natural orbitals for each occupied one, with an MP2 correction for more. The rest of the crystal stays in RPA+.", "known_error": "It missed 5 measured barriers in oxides by 0.46 eV on average (at worst 1.13 too low). A larger region or more virtual orbitals moved it by up to 0.03 eV in five simple closed-shell hops.", "barrier_eV": 0.51, "each_run_with_its_scf_and_rpa": ["66.6 minutes on 32 vCPUs, with 40 GiB", "57.7 minutes on 32 vCPUs, with 40 GiB"]}], "warnings_in_those_runs": {"correlation_precision": "With these settings, the correlated method runs partly below double precision."}, "structures": {"about": "r²SCAN's places in the smaller cell, in Å, of the atoms near the change, at the minimum and then at the saddle, where like atoms are paired by nearness. The saddle needn't lie beside the minimum, so the arrows needn't show a single hop, and an atom's periodic image may be nearer to the guest than the place that is shown. A star marks CCSD(T)'s region.", "unit_cell_ang": [[10.157, 0.0, 0.0], [0.0, 10.157, 0.0], [0.0, 0.0, 10.157]], "supercell_ang": [[0.0, 10.157, 0.0], [10.157, 0.0, 0.0], [0.0, 0.0, -10.157]], "atoms": ["Zn* 0.00 0.00 0.00 → -0.63 0.58 0.66", "O* -2.07 -0.11 0.14 → -2.25 -0.23 0.29", "O* 0.15 2.07 0.11 → 0.23 2.15 0.14", "O* -0.21 -0.13 2.30 → -0.27 -0.17 2.37", "O* 0.11 -0.15 -2.07 → 0.05 -0.12 -2.15", "O* 0.14 -2.30 -0.21 → 0.10 -2.44 -0.22", "O* 2.31 0.21 0.13 → 2.45 0.27 0.16", "In -1.49 1.49 -1.49 → -1.42 1.44 -1.64", "In 1.45 1.32 1.79 → 1.60 1.35 1.76", "In -1.32 -1.79 1.45 → -1.28 -1.93 1.39", "In 1.80 -1.45 -1.32 → 1.64 -1.32 -1.21", "O -2.61 2.69 -0.22 → -2.54 2.59 -0.27", "In -1.20 3.40 1.34 → -1.19 3.46 1.34", "O -2.61 2.16 2.51 → -2.56 2.16 2.49", "O 0.16 2.64 2.91 → 0.21 2.60 2.88", "In -3.77 1.22 1.00 → -3.81 1.22 1.01"]}, "run_times": ["r²SCAN single point, in the DFT code, 2 runs (81 atoms): 10 s each on 16 vCPUs (AMD EPYC).", "HSE06 single point, in the DFT code, 2 runs (81 atoms): 40 to 44 s each on 16 vCPUs (AMD EPYC).", "RPA+ single point on r²SCAN's orbitals, in the DFT code, 2 runs (81 atoms): 1,144 to 1,180 s each on 32 vCPUs (AMD EPYC).", "RPA+ single point on HSE06's orbitals, in the DFT code, 2 runs (81 atoms): 1,508 to 1,563 s each on 32 vCPUs (AMD EPYC).", "CCSD(T) within RPA+ single point on HSE06's orbitals, in the DFT code, 2 runs (81 atoms): 3,461 to 3,996 s each on 32 vCPUs (AMD EPYC)."]}